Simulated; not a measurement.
{"material": "amorphous B₀.₉Ti₀.₁O₁.₅₅ on GaAs", "family": "amorphous insulators on silicon, germanium and other cubic channels", "design": {"channel": "GaAs", "host": "B", "guest": "Ti", "share": 0.1, "nitrogen": 0}, "what": "one periodic stack of amorphous B₀.₉Ti₀.₁O₁.₅₅ and GaAs(001), with two interfaces", "formula": "Ga48Ti6As40B56O108", "method": "A stack is periodic, with two abrupt interfaces on GaAs(001), and has no native oxide, interlayer, hydrogen or fixed charge. Both of the channel's faces end in Ga. The insulator has just enough extra anions to take the electrons of the faces' cut bonds. The insulator was melted and quenched between the faces by the learned potential PET-MAD, with every mass set to 25 u, under restraints that keep the channel whole, its back bonds free of anions, the anions apart and the film unpolarised. Then r²SCAN relaxed it for up to about eight steps at one k-point, with the channel's inner planes held, and lined up the two sides by the potentials at their atoms. The insulator's edges are medians over 6 cells of the glass alone, which PET-MAD quenched and r²SCAN relaxed. They are from PBE0 with 1/ε∞ of exact exchange, in one snapshot of PET-MAD's zero-point and 300 K vibrations. The channel's edges are HSE06's at r²SCAN's lattice, with the valence edge raised as spin–orbit coupling raises r²SCAN's. The code is our DFT code, but for the channel's lattice and spin–orbit shift and the glass's ε∞, which are VASP's.", "check_against_measurements": {"summary": "This method failed its check, against internal photoemission from one group on 12 channels and photoemission from seven groups on silicon. Between channels, a change in the insulator's conduction edge over the channel's valence edge was 0.68 eV off (root mean square), where 0.5 was allowed and predicting no change gives 0.70. A change of insulator was 0.69 eV off for electrons, against 0.64, and 0.87 for holes, against 0.92. Without silica, both were about twice as far off as predicting no change. Against internal photoemission, the conduction edges of insulators other than silica lay 0.5 eV too low on silicon, on average, and 0.5 eV too high on germanium. Barriers for holes were 0.7 eV too high on average, and Al₂O₃'s and HfO₂'s on silicon 0.9 to 2.3 eV too high. Nine of the alloy channels weren't compared, SiGe among them. The channel's gap, which the barrier for electrons subtracts, is unchecked, as are the density, the permittivity and the bonds.", "properties": {}}, "caveats": ["The potential feels no long-range field, and it sets where the ions near the interface end up, and so the interface's dipole. Melting eight pairs again in r²SCAN moved their mean barriers by up to 0.7 eV, and the standard errors leave that out.", "A stack has a gap if r²SCAN gives it over 0.3 eV at its one k-point. The others are averaged in, and the mean is unsound if they are the majority.", "By our own rule, a cell is partly crystallised if its cations' strongest Bragg peak is over half a perfect crystal's. Glassy ones have 0.15 to 0.4 of it, and some lie between.", "The hybrid's gaps of these glasses can miss those of real films by about 2 eV either way. Silica's is 9.9 eV against a measured 8.9 (Afanas'ev and Stesmans, 2000)."], "this_stack": {"electron_barrier_ev": 2.507, "hole_barrier_ev": 4.934, "r2scan_gap_at_one_k_point_ev": 1.4}, "mean_of_all_stacks": {"electron_barrier_ev": 2.68, "hole_barrier_ev": 4.761, "percent_with_a_gap": 90.0}, "partly_crystallised": false, "strongest_bragg_peak_of_the_cations": 0.158, "mean_atom_of_the_channel_faces": {"bonds_to_insulator_anions": 2.125, "bonds_to_insulator_cations": 0.0, "bonds_along_the_face": 0.0, "share_with_under_four_bonds": 0.0}, "largest_force_left_ev_angstrom": 0.153, "quench_ps": 14.4, "structure_from_learned_potential": {"lattice_angstrom": [[11.336, 0.0, 0.0], [0.0, 11.336, 0.0], [0.0, 0.0, 33.651]], "sites_fractional": [["Ga", 0.0142, 0.0154, 0.4176], ["Ga", 0.2467, 0.2403, 0.4138], ["Ga", 0.0412, 0.537, 0.4257], ["Ga", 0.2408, 0.7325, 0.4112], ["Ga", 0.4736, 0.9377, 0.421], ["Ga", 0.7568, 0.2562, 0.4246], ["Ga", 0.4701, 0.5051, 0.4199], ["Ga", 0.7946, 0.7481, 0.4291], ["As", 0.1208, 0.3786, 0.38], ["As", 0.386, 0.1097, 0.3801], ["As", 0.1263, 0.8792, 0.3766], ["As", 0.3681, 0.6165, 0.3698], ["As", 0.6238, 0.3825, 0.3844], ["As", 0.8659, 0.1229, 0.3801], ["As", 0.6352, 0.8523, 0.3842], ["As", 0.8895, 0.6225, 0.3806], ["Ga", 0.9951, 0.2494, 0.3384], ["Ga", 0.2531, 0.003, 0.3359], ["Ga", 0.0009, 0.7516, 0.3364], ["Ga", 0.2415, 0.4902, 0.3338], ["Ga", 0.5052, 0.2509, 0.3393], ["Ga", 0.7446, 0.9934, 0.3388], ["Ga", 0.5031, 0.7474, 0.3364], ["Ga", 0.7502, 0.5002, 0.3392], ["As", 0.125, 0.125, 0.2948], ["As", 0.375, 0.375, 0.2948], ["As", 0.125, 0.625, 0.2948], ["As", 0.375, 0.875, 0.2948], ["As", 0.625, 0.125, 0.2948], ["As", 0.875, 0.375, 0.2948], ["As", 0.625, 0.625, 0.2948], ["As", 0.875, 0.875, 0.2948], ["Ga", 0.0, 0.0, 0.2527], ["Ga", 0.25, 0.25, 0.2527], ["Ga", 0.0, 0.5, 0.2527], ["Ga", 0.25, 0.75, 0.2527], ["Ga", 0.5, 0.0, 0.2527], ["Ga", 0.75, 0.25, 0.2527], ["Ga", 0.5, 0.5, 0.2527], ["Ga", 0.75, 0.75, 0.2527], ["As", 0.125, 0.375, 0.2106], ["As", 0.375, 0.125, 0.2106], ["As", 0.125, 0.875, 0.2106], ["As", 0.375, 0.625, 0.2106], ["As", 0.625, 0.375, 0.2106], ["As", 0.875, 0.125, 0.2106], ["As", 0.625, 0.875, 0.2106], ["As", 0.875, 0.625, 0.2106], ["Ga", 0.0, 0.25, 0.1684], ["Ga", 0.25, 0.0, 0.1684], ["Ga", 0.0, 0.75, 0.1684], ["Ga", 0.25, 0.5, 0.1684], ["Ga", 0.5, 0.25, 0.1684], ["Ga", 0.75, 0.0, 0.1684], ["Ga", 0.5, 0.75, 0.1684], ["Ga", 0.75, 0.5, 0.1684], ["As", 0.125, 0.125, 0.1263], ["As", 0.375, 0.375, 0.1263], ["As", 0.125, 0.625, 0.1263], ["As", 0.375, 0.875, 0.1263], ["As", 0.625, 0.125, 0.1263], ["As", 0.875, 0.375, 0.1263], ["As", 0.625, 0.625, 0.1263], ["As", 0.875, 0.875, 0.1263], ["Ga", 0.0024, 0.0018, 0.085], ["Ga", 0.2537, 0.2479, 0.0828], ["Ga", 0.0033, 0.4977, 0.0861], ["Ga", 0.2533, 0.7485, 0.0852], ["Ga", 0.5055, 0.9985, 0.082], ["Ga", 0.7479, 0.2483, 0.0839], ["Ga", 0.4996, 0.4997, 0.0822], ["Ga", 0.7467, 0.75, 0.0851], ["As", 0.1275, 0.3816, 0.0423], ["As", 0.3785, 0.1229, 0.0402], ["As", 0.1389, 0.885, 0.0451], ["As", 0.3741, 0.6294, 0.0407], ["As", 0.6286, 0.373, 0.0397], ["As", 0.8746, 0.121, 0.0421], ["As", 0.6324, 0.8684, 0.0393], ["As", 0.8742, 0.6205, 0.0463], ["Ga", 0.9875, 0.2644, 0.0049], ["Ga", 0.2816, 0.9774, 0.9963], ["Ga", 0.0068, 0.7544, 0.0139], ["Ga", 0.225, 0.5315, 1.0], ["Ga", 0.5041, 0.244, 0.9977], ["Ga", 0.7867, 0.9668, 0.9994], ["Ga", 0.4864, 0.7637, 0.9961], ["Ga", 0.77, 0.4868, 0.0005], ["O", 0.7526, 0.9358, 0.8754], ["O", 0.5516, 0.5904, 0.7739], ["B", 0.3559, 0.3321, 0.4733], ["O", 0.0143, 0.5054, 0.9354], ["O", 0.9374, 0.951, 0.8407], ["O", 0.1586, 0.1089, 0.5375], ["B", 0.0723, 0.0994, 0.5654], ["O", 0.0221, 0.9985, 0.4748], ["B", 0.4973, 0.0727, 0.5459], ["O", 0.9224, 0.0583, 0.7813], ["O", 0.9973, 0.728, 0.5275], ["Ti", 0.2547, 0.4193, 0.6425], ["B", 0.1573, 0.9467, 0.6141], ["O", 0.8217, 0.8699, 0.7906], ["O", 0.2782, 0.4972, 0.95], ["B", 0.2485, 0.8718, 0.8332], ["B", 0.4134, 0.7096, 0.4671], ["O", 0.6847, 0.7383, 0.7623], ["O", 0.751, 0.901, 0.725], ["O", 0.5904, 0.1533, 0.9658], ["O", 0.5262, 0.2338, 0.6243], ["O", 0.2688, 0.7653, 0.8519], ["B", 0.587, 0.3373, 0.8312], ["O", 0.5188, 0.553, 0.8636], ["B", 0.6172, 0.6284, 0.8639], ["B", 0.7144, 0.1446, 0.7039], ["B", 0.9286, 0.9211, 0.4821], ["B", 0.4948, 0.5214, 0.6385], ["B", 0.51, 0.629, 0.5734], ["B", 0.1719, 0.8233, 0.7631], ["O", 0.4267, 0.9775, 0.5371], ["B", 0.8354, 0.4199, 0.58], ["B", 0.0568, 0.2577, 0.7563], ["O", 0.7473, 0.3792, 0.6032], ["O", 0.7678, 0.9867, 0.5951], ["O", 0.6791, 0.2055, 0.4685], ["Ti", 0.002, 0.9039, 0.6814], ["B", 0.1534, 0.5208, 0.7152], ["Ti", 0.2278, 0.1203, 0.8694], ["O", 0.4261, 0.3629, 0.5044], ["B", 0.0519, 0.4618, 0.5829], ["B", 0.7532, 0.8367, 0.7592], ["B", 0.1211, 0.1173, 0.9428], ["O", 0.2482, 0.5381, 0.7392], ["O", 0.3835, 0.8904, 0.6964], ["O", 0.4819, 0.3, 0.8472], ["B", 0.3608, 0.4161, 0.9437], ["O", 0.221, 0.8828, 0.794], ["O", 0.3916, 0.6317, 0.5653], ["O", 0.3001, 0.6392, 0.7973], ["O", 0.3805, 0.794, 0.4374], ["O", 0.1572, 0.4382, 0.5992], ["O", 0.1983, 0.0344, 0.9551], ["O", 0.7306, 0.1127, 0.8393], ["Ti", 0.1772, 0.0969, 0.4847], ["B", 0.3673, 0.9806, 0.6146], ["O", 0.7979, 0.6412, 0.4717], ["B", 0.7003, 0.243, 0.506], ["O", 0.9892, 0.2893, 0.5052], ["B", 0.5115, 0.4814, 0.7838], ["O", 0.669, 0.6561, 0.8983], ["B", 0.7686, 0.2262, 0.8458], ["O", 0.042, 0.0456, 0.7053], ["O", 0.0856, 0.0333, 0.599], ["O", 0.4494, 0.1793, 0.5346], ["O", 0.4979, 0.9768, 0.4722], ["O", 0.1297, 0.1304, 0.4309], ["O", 0.566, 0.45, 0.6609], ["O", 0.4115, 0.3432, 0.9686], ["O", 0.7979, 0.7217, 0.545], ["O", 0.1829, 0.2107, 0.8281], ["B", 0.8892, 0.9624, 0.8029], ["O", 0.2901, 0.9886, 0.4819], ["O", 0.0623, 0.1968, 0.9648], ["B", 0.9009, 0.81, 0.5459], ["B", 0.2929, 0.6577, 0.8368], ["B", 0.4042, 0.9771, 0.4969], ["B", 0.9525, 0.3203, 0.8708], ["O", 0.548, 0.5861, 0.609], ["O", 0.8914, 0.3839, 0.9769], ["O", 0.596, 0.6635, 0.5473], ["O", 0.3658, 0.3864, 0.4373], ["O", 0.6277, 0.0916, 0.8997], ["B", 0.415, 0.2978, 0.8799], ["O", 0.9212, 0.8399, 0.586], ["O", 0.9506, 0.4041, 0.593], ["O", 0.0907, 0.7354, 0.7669], ["O", 0.1166, 0.8809, 0.6452], ["O", 0.3945, 0.4573, 0.7804], ["B", 0.65, 0.0843, 0.9404], ["O", 0.2017, 0.6879, 0.5449], ["O", 0.8014, 0.2192, 0.5265], ["B", 0.8735, 0.9248, 0.8736], ["O", 0.0786, 0.3397, 0.7859], ["B", 0.499, 0.2822, 0.5225], ["O", 0.2533, 0.0526, 0.7054], ["B", 0.4754, 0.8923, 0.6701], ["O", 0.9659, 0.1525, 0.5594], ["O", 0.911, 0.851, 0.9782], ["O", 0.5526, 0.677, 0.9565], ["O", 0.3615, 0.7318, 0.5031], ["O", 0.274, 0.2409, 0.4724], ["O", 0.6053, 0.0651, 0.5628], ["O", 0.8812, 0.3402, 0.4451], ["B", 0.8576, 0.9168, 0.6088], ["Ti", 0.6476, 0.3244, 0.6419], ["O", 0.9716, 0.7071, 0.931], ["O", 0.1985, 0.8583, 0.725], ["O", 0.4043, 0.4124, 0.9008], ["O", 0.9687, 0.773, 0.711], ["O", 0.3753, 0.5234, 0.6441], ["O", 0.6918, 0.3173, 0.8497], ["O", 0.6628, 0.6688, 0.829], ["Ti", 0.8791, 0.5909, 0.5132], ["O", 0.3478, 0.2103, 0.8926], ["B", 0.9376, 0.4139, 0.939], ["B", 0.8769, 0.1399, 0.7552], ["B", 0.313, 0.5439, 0.7723], ["O", 0.8804, 0.9271, 0.6485], ["O", 0.3682, 0.0998, 0.6119], ["B", 0.6791, 0.749, 0.5504], ["O", 0.9886, 0.485, 0.4779], ["O", 0.27, 0.9209, 0.6022], ["O", 0.4818, 0.6152, 0.4599], ["O", 0.59, 0.3981, 0.7967], ["B", 0.6482, 0.6311, 0.9385], ["O", 0.583, 0.857, 0.6845], ["O", 0.1478, 0.2017, 0.7378], ["B", 0.2796, 0.9359, 0.7085], ["O", 0.3271, 0.2789, 0.6418], ["O", 0.6427, 0.8606, 0.557], ["O", 0.7159, 0.2481, 0.6834], ["O", 0.0384, 0.5527, 0.555], ["B", 0.1068, 0.303, 0.8232], ["O", 0.1043, 0.1255, 0.9017], ["O", 0.8145, 0.4755, 0.5436], ["O", 0.6527, 0.0508, 0.6885], ["O", 0.2626, 0.9706, 0.8552], ["O", 0.7661, 0.1303, 0.7403], ["O", 0.9319, 0.8964, 0.9081], ["B", 0.6636, 0.9343, 0.6993], ["O", 0.8822, 0.8767, 0.4473], ["B", 0.9197, 0.2186, 0.5293], ["O", 0.7385, 0.0107, 0.9515], ["B", 0.0368, 0.6972, 0.732], ["B", 0.3215, 0.6815, 0.5372], ["O", 0.4619, 0.9214, 0.6312], ["O", 0.3092, 0.5655, 0.864], ["O", 0.1625, 0.4392, 0.6855], ["O", 0.0524, 0.5854, 0.7178], ["B", 0.4114, 0.5191, 0.8755], ["O", 0.3815, 0.8685, 0.9782], ["O", 0.8866, 0.9046, 0.5191], ["B", 0.9351, 0.8208, 0.9384], ["B", 0.6741, 0.9689, 0.5713], ["B", 0.6353, 0.6645, 0.7892], ["O", 0.9419, 0.2376, 0.7467], ["O", 0.0588, 0.3571, 0.8568], ["B", 0.7003, 0.0436, 0.8716], ["B", 0.1442, 0.1002, 0.7158], ["O", 0.8869, 0.2454, 0.8477], ["O", 0.9076, 0.3466, 0.9077], ["O", 0.7318, 0.5609, 0.9554], ["B", 0.0294, 0.6169, 0.9487], ["O", 0.1498, 0.6417, 0.4428], ["B", 0.4104, 0.2034, 0.6267], ["B", 0.9488, 0.3669, 0.476], ["O", 0.6156, 0.3046, 0.5267], ["O", 0.0994, 0.6414, 0.9818], ["B", 0.0885, 0.659, 0.5437]]}, "structure_after_r2scan": {"lattice_angstrom": [[11.336, 0.0, 0.0], [0.0, 11.336, 0.0], [0.0, 0.0, 33.651]], "sites_fractional": [["Ga", 0.0082, 0.0163, 0.4163], ["Ga", 0.2385, 0.2434, 0.4133], ["Ga", 0.029, 0.5435, 0.4242], ["Ga", 0.2344, 0.7325, 0.4089], ["Ga", 0.4634, 0.9429, 0.4215], ["Ga", 0.7603, 0.2566, 0.4246], ["Ga", 0.4626, 0.508, 0.421], ["Ga", 0.7797, 0.7619, 0.425], ["As", 0.1138, 0.3822, 0.38], ["As", 0.3808, 0.1138, 0.381], ["As", 0.1222, 0.8815, 0.3761], ["As", 0.3665, 0.6168, 0.3691], ["As", 0.6223, 0.3844, 0.3865], ["As", 0.864, 0.1255, 0.3787], ["As", 0.6258, 0.8618, 0.3832], ["As", 0.8815, 0.6296, 0.3797], ["Ga", 0.9951, 0.25, 0.3377], ["Ga", 0.2528, 0.0033, 0.3359], ["Ga", 0.0, 0.7515, 0.3358], ["Ga", 0.2397, 0.4887, 0.3339], ["Ga", 0.5053, 0.2518, 0.3401], ["Ga", 0.7435, 0.9948, 0.338], ["Ga", 0.5019, 0.7479, 0.336], ["Ga", 0.7483, 0.4996, 0.3395], ["As", 0.125, 0.125, 0.2948], ["As", 0.375, 0.375, 0.2948], ["As", 0.125, 0.625, 0.2948], ["As", 0.375, 0.875, 0.2948], ["As", 0.625, 0.125, 0.2948], ["As", 0.875, 0.375, 0.2948], ["As", 0.625, 0.625, 0.2948], ["As", 0.875, 0.875, 0.2948], ["Ga", 0.0, 0.0, 0.2527], ["Ga", 0.25, 0.25, 0.2527], ["Ga", 0.0, 0.5, 0.2527], ["Ga", 0.25, 0.75, 0.2527], ["Ga", 0.5, 0.0, 0.2527], ["Ga", 0.75, 0.25, 0.2527], ["Ga", 0.5, 0.5, 0.2527], ["Ga", 0.75, 0.75, 0.2527], ["As", 0.125, 0.375, 0.2106], ["As", 0.375, 0.125, 0.2106], ["As", 0.125, 0.875, 0.2106], ["As", 0.375, 0.625, 0.2106], ["As", 0.625, 0.375, 0.2106], ["As", 0.875, 0.125, 0.2106], ["As", 0.625, 0.875, 0.2106], ["As", 0.875, 0.625, 0.2106], ["Ga", 0.0, 0.25, 0.1684], ["Ga", 0.25, 0.0, 0.1684], ["Ga", 0.0, 0.75, 0.1684], ["Ga", 0.25, 0.5, 0.1684], ["Ga", 0.5, 0.25, 0.1684], ["Ga", 0.75, 0.0, 0.1684], ["Ga", 0.5, 0.75, 0.1684], ["Ga", 0.75, 0.5, 0.1684], ["As", 0.125, 0.125, 0.1263], ["As", 0.375, 0.375, 0.1263], ["As", 0.125, 0.625, 0.1263], ["As", 0.375, 0.875, 0.1263], ["As", 0.625, 0.125, 0.1263], ["As", 0.875, 0.375, 0.1263], ["As", 0.625, 0.625, 0.1263], ["As", 0.875, 0.875, 0.1263], ["Ga", 0.0018, 0.0027, 0.0851], ["Ga", 0.2505, 0.2501, 0.0836], ["Ga", 0.001, 0.4992, 0.0855], ["Ga", 0.2526, 0.7479, 0.0859], ["Ga", 0.5044, 0.001, 0.0821], ["Ga", 0.748, 0.2487, 0.0831], ["Ga", 0.4991, 0.5009, 0.0827], ["Ga", 0.7456, 0.7511, 0.0846], ["As", 0.1254, 0.3814, 0.0416], ["As", 0.3739, 0.1257, 0.0413], ["As", 0.1358, 0.8818, 0.0458], ["As", 0.3737, 0.6312, 0.0412], ["As", 0.6258, 0.3759, 0.0394], ["As", 0.8783, 0.1226, 0.041], ["As", 0.631, 0.872, 0.0388], ["As", 0.8718, 0.6219, 0.0448], ["Ga", 0.9886, 0.2657, 0.002], ["Ga", 0.2757, 0.9775, 0.9992], ["Ga", 0.0042, 0.7557, 0.0121], ["Ga", 0.2231, 0.5334, 0.0012], ["Ga", 0.4996, 0.2462, 0.999], ["Ga", 0.7876, 0.9695, 0.9993], ["Ga", 0.4811, 0.7693, 0.9968], ["Ga", 0.7659, 0.4896, 0.9994], ["O", 0.7268, 0.9521, 0.8782], ["O", 0.4927, 0.6493, 0.784], ["B", 0.342, 0.3383, 0.473], ["O", 0.0157, 0.5031, 0.9356], ["O", 0.9039, 0.9727, 0.8407], ["O", 0.1383, 0.1066, 0.537], ["B", 0.0576, 0.1087, 0.567], ["O", 0.0102, 0.0056, 0.4738], ["B", 0.4839, 0.0836, 0.546], ["O", 0.8725, 0.0887, 0.7831], ["O", 0.968, 0.7475, 0.5213], ["Ti", 0.2137, 0.4561, 0.6429], ["B", 0.1379, 0.9509, 0.615], ["O", 0.787, 0.8947, 0.7904], ["O", 0.2855, 0.4953, 0.9529], ["B", 0.2424, 0.8864, 0.8305], ["B", 0.3961, 0.715, 0.4661], ["O", 0.6173, 0.8006, 0.7659], ["O", 0.7296, 0.9258, 0.7237], ["O", 0.596, 0.1373, 0.9775], ["O", 0.4842, 0.2651, 0.6192], ["O", 0.2577, 0.7805, 0.8503], ["B", 0.6086, 0.3772, 0.8231], ["O", 0.489, 0.606, 0.868], ["B", 0.5938, 0.6699, 0.8675], ["B", 0.6822, 0.1726, 0.6999], ["B", 0.9114, 0.9344, 0.4797], ["B", 0.4531, 0.5573, 0.6375], ["B", 0.477, 0.6594, 0.5727], ["B", 0.1479, 0.8235, 0.7645], ["O", 0.4148, 0.9868, 0.5381], ["B", 0.7917, 0.4456, 0.5768], ["B", 0.0327, 0.2267, 0.7512], ["O", 0.6996, 0.4073, 0.5992], ["O", 0.7609, 0.0102, 0.5938], ["O", 0.6922, 0.1891, 0.468], ["Ti", 0.9774, 0.8827, 0.6788], ["B", 0.1272, 0.5133, 0.7259], ["Ti", 0.2501, 0.137, 0.8635], ["O", 0.4123, 0.3718, 0.5038], ["B", 0.0058, 0.4924, 0.5836], ["B", 0.7111, 0.8741, 0.76], ["B", 0.1272, 0.1313, 0.9431], ["O", 0.2221, 0.4866, 0.7495], ["O", 0.3673, 0.8603, 0.6882], ["O", 0.5305, 0.3432, 0.8517], ["B", 0.3667, 0.4173, 0.9426], ["O", 0.1942, 0.8932, 0.7935], ["O", 0.3595, 0.6548, 0.5636], ["O", 0.2315, 0.6287, 0.8019], ["O", 0.374, 0.7979, 0.435], ["O", 0.1098, 0.4742, 0.6016], ["O", 0.1764, 0.0435, 0.9638], ["O", 0.68, 0.1249, 0.8408], ["Ti", 0.1666, 0.1006, 0.4843], ["B", 0.342, 0.0133, 0.6174], ["O", 0.7683, 0.6562, 0.4676], ["B", 0.6974, 0.2401, 0.5043], ["O", 0.9754, 0.3182, 0.5107], ["B", 0.4855, 0.5324, 0.7927], ["O", 0.6635, 0.6739, 0.8995], ["B", 0.7496, 0.2232, 0.8397], ["O", 0.0311, 0.001, 0.7111], ["O", 0.0669, 0.0381, 0.6001], ["O", 0.4367, 0.1882, 0.5332], ["O", 0.4893, 0.9743, 0.4736], ["O", 0.1236, 0.1315, 0.4303], ["O", 0.5219, 0.4789, 0.6583], ["O", 0.4242, 0.3312, 0.96], ["O", 0.7682, 0.743, 0.5407], ["O", 0.1794, 0.2171, 0.8239], ["B", 0.8521, 0.9873, 0.804], ["O", 0.2822, 0.9948, 0.4814], ["O", 0.0575, 0.2204, 0.9564], ["B", 0.8727, 0.8285, 0.5416], ["B", 0.2574, 0.6659, 0.8397], ["B", 0.3943, 0.9815, 0.4976], ["B", 0.9285, 0.3083, 0.8721], ["O", 0.5107, 0.6264, 0.6101], ["O", 0.8877, 0.3872, 0.9766], ["O", 0.5651, 0.6887, 0.5466], ["O", 0.356, 0.3877, 0.4363], ["O", 0.6172, 0.1114, 0.907], ["B", 0.4384, 0.3288, 0.8756], ["O", 0.8996, 0.8529, 0.5819], ["O", 0.9045, 0.4334, 0.5927], ["O", 0.0431, 0.7674, 0.7682], ["O", 0.0921, 0.8726, 0.6421], ["O", 0.3782, 0.4783, 0.7938], ["B", 0.6527, 0.0911, 0.946], ["O", 0.1691, 0.7001, 0.5413], ["O", 0.7924, 0.2325, 0.5295], ["B", 0.8459, 0.9341, 0.874], ["O", 0.0318, 0.3009, 0.7834], ["B", 0.488, 0.2887, 0.5195], ["O", 0.2407, 0.0156, 0.7085], ["B", 0.4595, 0.9047, 0.6668], ["O", 0.9601, 0.1777, 0.564], ["O", 0.908, 0.8498, 0.9758], ["O", 0.5493, 0.6777, 0.9587], ["O", 0.331, 0.7408, 0.4995], ["O", 0.2591, 0.2481, 0.4729], ["O", 0.5906, 0.082, 0.564], ["O", 0.8869, 0.3373, 0.4456], ["B", 0.8413, 0.9281, 0.6067], ["Ti", 0.6037, 0.3547, 0.6388], ["O", 0.9694, 0.704, 0.9297], ["O", 0.2057, 0.8156, 0.7284], ["O", 0.4037, 0.434, 0.8989], ["O", 0.9535, 0.7431, 0.7048], ["O", 0.3336, 0.5616, 0.6429], ["O", 0.7148, 0.3237, 0.8203], ["O", 0.6262, 0.7258, 0.8329], ["Ti", 0.847, 0.6086, 0.5093], ["O", 0.3737, 0.2324, 0.8795], ["B", 0.9323, 0.417, 0.9386], ["B", 0.8397, 0.1543, 0.7505], ["B", 0.2747, 0.5323, 0.782], ["O", 0.8562, 0.9221, 0.6471], ["O", 0.3229, 0.1305, 0.6126], ["B", 0.6528, 0.7694, 0.5514], ["O", 0.9627, 0.5046, 0.477], ["O", 0.2554, 0.936, 0.6073], ["O", 0.462, 0.6178, 0.4617], ["O", 0.5866, 0.4695, 0.7985], ["B", 0.6449, 0.6377, 0.9392], ["O", 0.5704, 0.8774, 0.6805], ["O", 0.1315, 0.1682, 0.7386], ["B", 0.2711, 0.8981, 0.7081], ["O", 0.288, 0.3178, 0.6376], ["O", 0.6231, 0.8759, 0.566], ["O", 0.6716, 0.2767, 0.6801], ["O", 0.9957, 0.58, 0.5546], ["B", 0.0802, 0.2835, 0.8201], ["O", 0.1461, 0.1322, 0.9019], ["O", 0.7765, 0.4953, 0.5395], ["O", 0.6404, 0.0719, 0.6822], ["O", 0.2814, 0.9861, 0.8482], ["O", 0.7265, 0.1641, 0.7379], ["O", 0.9092, 0.8839, 0.9039], ["B", 0.6484, 0.9572, 0.695], ["O", 0.873, 0.8862, 0.4444], ["B", 0.9102, 0.2407, 0.5336], ["O", 0.7508, 0.024, 0.9514], ["B", 0.0086, 0.6954, 0.7369], ["B", 0.2893, 0.6967, 0.5341], ["O", 0.4454, 0.9727, 0.6339], ["O", 0.2831, 0.5807, 0.8682], ["O", 0.1303, 0.4696, 0.6882], ["O", 0.0341, 0.5782, 0.7388], ["B", 0.392, 0.5482, 0.8789], ["O", 0.3759, 0.8733, 0.978], ["O", 0.8582, 0.9248, 0.5157], ["B", 0.9254, 0.8159, 0.9361], ["B", 0.66, 0.9881, 0.5742], ["B", 0.5815, 0.7254, 0.7951], ["O", 0.9272, 0.2148, 0.7315], ["O", 0.0306, 0.3359, 0.8532], ["B", 0.6745, 0.0604, 0.8758], ["B", 0.1323, 0.0619, 0.7192], ["O", 0.8566, 0.2209, 0.8575], ["O", 0.8916, 0.3576, 0.9068], ["O", 0.7287, 0.5627, 0.9534], ["B", 0.0289, 0.6157, 0.9482], ["O", 0.1445, 0.6407, 0.4406], ["B", 0.368, 0.2376, 0.6235], ["B", 0.9372, 0.3824, 0.4779], ["O", 0.6051, 0.3064, 0.5185], ["O", 0.0999, 0.6429, 0.9808], ["B", 0.0544, 0.6785, 0.5401]]}, "definitions": "The barrier for holes is the channel's valence edge less the insulator's, and that for electrons is the insulator's conduction edge less the channel's. By our own rule, the glass's valence edge passes over one filled level for every 20 anions, which in oxides usually puts it 0.2 to 0.7 eV under the highest, and with nitrogen can put it further. Its conduction edge passes over up to as many empty levels that are spread over fewer than ten atoms.", "run_times": ["r²SCAN and HSE06 on the channel's crystal in our DFT code (8 atoms): 46 s on 16 vCPUs (Intel Xeon).", "melt, quench and vibrations of the glass with PET-MAD, 6 runs (130 atoms): 2,050 to 2,421 s each on 4 vCPUs (Intel Xeon).", "r²SCAN relaxation of the glass in our DFT code, 6 runs (130 atoms): 234 to 874 s each on 16 vCPUs (AMD EPYC).", "levels of the glass in our DFT code, once with HSE06 and twice with dielectric-dependent PBE0, 6 runs (130 atoms): 256 to 439 s each on 16 vCPUs (AMD EPYC).", "melt and quench of the insulator on the channel with PET-MAD, 10 runs (258 atoms): 998 to 2,113 s each on 16 vCPUs (AMD EPYC, Intel Xeon).", "r²SCAN relaxation of the stack in our DFT code, 10 runs (258 atoms): 257 to 574 s each on 16 vCPUs (AMD EPYC, Intel Xeon)."]}